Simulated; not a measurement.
{"formula": "BeCdGe2As4", "space_group": "I-4", "property": "surface energy and band edges", "of": {"face": "(1 0 0)", "termination": "half a plane of As, with As at 0.14 Å beneath it as cut"}, "method": {"name": "r²SCAN on a slab, with HSE06 for the band edges that are marked so", "program": "dft", "known_error": "In our tests on ten faces, ionisation energies were on average 0.4 eV off in HSE06 and 0.8 in r²SCAN, and up to 1.1 and 1.7 too low (MgO), and seven faces' affinities 0.3 and 0.4 eV off on average, and up to 0.9 and 1.2; the surface energy is untested."}, "notes": ["The cut leaves half of one plane on each side, and a face that ends in a whole plane can have very different values.", "The cut breaks 6.3 Cd–As (2.59 Å), 3.2 Be–As (2.30 Å) and 3.2 Ge–As (2.47 Å) bonds per nm², for the two new faces together.", "The slab is bare and stoichiometric. A learned potential (PET-OMat) chose its cut and starting positions, from which r²SCAN relaxed it, with its middle held. A reconstruction may have been missed."], "caution": "Some of these results are doubtful; see the notes after them.", "structure": {"cell": {"a": 5.66, "c": 11.203}, "sites": [["Be", "2a", 0, 0, 0], ["Cd", "2c", 0, 0.5, 0.25], ["Ge", "2b", 0, 0, 0.5], ["Ge", "2d", 0, 0.5, 0.75], ["As", "8g", 0.2254, 0.2497, 0.8849]], "relaxed_in": "r²SCAN", "starting_structure": "a calculated one from the Open Quantum Materials Database", "slab": {"atoms": 48, "thickness_A": 17.0, "surface_cell": {"a": 5.66, "b": 11.2, "gamma": 90.0}}}, "values": {"surface_energy_J_per_m2": 0.61, "ionisation_energy_eV": 4.92, "electron_affinity_eV": 4.28, "ionisation_energy_hse06_eV": 5.08, "electron_affinity_hse06_eV": 4.07, "gap_at_face_eV": 0.64, "tensile_surface_stress_averaged_over_directions_N_per_m": 1.1, "outer_atoms_move_out_from_slab_middle_A": {"As": -0.09}}, "ground_state": {"method": "r²SCAN", "program": "dft", "energy_above_hull_meV_per_atom": 39, "magnetic_order": "none"}, "notes_on_the_results": {"notes": ["Relaxing forms new As–As bonds of 2.52 Å.", "It moves Cd atoms by up to 1.0 Å, so the values are of a face that has rearranged, and may no longer end as it was cut.", "The remaining notes are on the crystal's structure and ground state.", "At its size, the gap in r²SCAN is typically 20 to 40% too narrow, by our tests, and can be under half the real one."]}, "run_times": {"this_property": ["The learned potential PET-OMat, first guess at the structure, which DFT may not use (8 atoms): 9 s on 4 vCPUs (AMD EPYC).", "The learned potential PET-OMat, screening and relaxations of candidate slabs, 3 runs (at most 128 atoms): from 82 s (1 face) to 6.0 min (14 faces) on 16 vCPUs (AMD EPYC), summing to 8.8 min.", "r²SCAN relaxation in a fixed cell (32 atoms, 8 k-points, cell with vacuum, 5 steps): 93 s on 4 vCPUs (Intel Xeon 6975P-C).", "r²SCAN single point, 2 runs: 16 s (8 atoms, 180 k-points) and 2.0 min (32 atoms, 15 k-points, cell with vacuum) on 4 vCPUs (Intel Xeon).", "r²SCAN relaxation in a fixed cell, 8 runs (cell with vacuum): from 53 s (48 atoms, 8 k-points, 6 steps) to 6.3 min (64 atoms, 24 k-points, 7 steps) on 16 vCPUs (AMD EPYC), summing to 17 min.", "r²SCAN single point, 25 runs: from 14 s (48 atoms, 6 k-points, cell with vacuum) to 3.4 min (64 atoms, 48 k-points, cell with vacuum) on 16 vCPUs (AMD EPYC), summing to 31 min.", "r²SCAN single point, 3 runs: from 14 s (8 atoms, 150 k-points) to 40 s (32 atoms, 6 k-points, cell with vacuum) on 4 vCPUs (AMD EPYC), summing to 69 s.", "r²SCAN single point with band energies, 3 runs (15 k-points, cell with vacuum): from 92 s (48 atoms, bands at 18 k-points) to 3.1 min (64 atoms, bands at 22 k-points) on 16 vCPUs (AMD EPYC), summing to 7.8 min.", "r²SCAN single point with band energies, 2 runs (8 atoms, bands at 1 k-point): 5 s (75 k-points) and 6 s (5×5×5 k-mesh) on 4 vCPUs (AMD EPYC).", "HSE06 single point with band energies (8 atoms, 75 k-points, bands at 3 k-points): 26 s on 16 vCPUs (AMD EPYC).", "HSE06 single point, 4 runs (6 k-points, cell with vacuum): from 1.8 min (32 atoms) to 4.3 min (48 atoms) on 16 vCPUs (AMD EPYC), summing to 12 min.", "Together these used 21 vCPU-hours.", "These runs were for 6 cuts of its faces together."]}}